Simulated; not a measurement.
{"fragment": "Ru(chd)", "formula": "RuC6H8", "covered_by": "CO*, 12 in the cell, or 7.5 a nm²", "abbreviations": {"chd": "1,3-cyclohexadiene, C6H8"}, "face": "Ru(0001)", "about": "Part of a network of reactions for the thermal atomic layer deposition of Ru on itself. The slab was cut from the crystal at rev-vdW-DF2's lattice (a = 2.711, c = 4.276 Å), and is 6.4 Å thick, with its lowest 50% of atoms held. In rev-vdW-DF2's tests of this slab with Cl, CO and an adatom, a finer k-mesh than the energies' moved an energy of adsorption by up to 0.01 eV (0.5%), a wider cell (where the site was the same) by 0.01 eV (0.6%), and more held layers by 0.07 eV (3.3%), where the percentages are of those energies' mean size.", "method": "Plane-wave PAW DFT in our DFT code. rev-vdW-DF2 made the structures and vibrations, from starts that learned potentials proposed, and r²SCAN+rVV10, optB88-vdW and RPBE are single points on those structures. optB88-vdW is close kin to rev-vdW-DF2, so their agreement shows little. RPBE has no dispersion, so it binds large fragments too weakly, to the slab and to each other. A star marks what is adsorbed. Energies are electronic, with no zero-point energy unless they say so. PET-MAD ran with D3 dispersion. The slab is Ru100, with its lowest 50 atoms held, in a cell of 1.59 nm² by 25 Å, with a dipole correction. Its k-mesh is 2×2 shifted for structures and 3×3 shifted for energies, which are extrapolated from a Gaussian smearing of 0.2 eV. Each energy had a search for lower electronic states. rev-vdW-DF2's also tested for a magnet, and the other methods have spin only where it found one. In a bond or a structure the slab's atoms are marked (s) and the layer's (l), and z is from the slab's highest atom under the layer alone. Atoms count as bonded within 1.22 times the sum of their covalent radii plus 0.1 Å, and hollows of different stacking aren't told apart. Wavenumbers are with the slab held still, so by the reduced mass the stretch of a bond to one of its atoms is too low, by up to about half where that atom is much the lighter. The layer is held still too, so the stretch of a heavy atom's bond to one of its light atoms can be several times too low. The layer's copies are spectators, and whatever the equation names is added to them. Every structure has that same count, which stay whole on the slab but are arranged anew, and its energy is taken against the layer alone, as its own search arranged it, which needn't be the lowest way. What is added can squeeze the spectators into the rest of a small cell, which can cost more than on a wide face at this coverage. Only a metal atom that is added, bare or in a complex, may bond to spectators, and not if one of its ligands is their like. Any other bond to one counts as another species, and so as another step. Whether such a layer would form, or last at a process's temperature, isn't tested here.", "the_layer_alone_in_rev-vdW-DF2": {"copies_by_their_bonds": {"C to 1 Ru": 9, "C to 3 Ru": 3}}, "known_errors": ["Against 9 binding energies of H, O and small molecules on Ru, Rh and Ir, derived from measurements, the mean absolute error was 0.33 eV (29% of the mean size) in rev-vdW-DF2, 0.49 (43%) in r²SCAN+rVV10, 0.33 (29%) in optB88-vdW and 0.29 (25%) in RPBE. In rev-vdW-DF2, all of them were too strong. RPBE's error is mostly that of NH₃ and two alkanes, which it binds too weakly or not at all. In rev-vdW-DF2, 7 differences between them of over 0.2 eV (0.61 on average) were 25% off, and 100% had the right sign. So rev-vdW-DF2 missed our pass mark (0.2 eV and 25%, with differences under 50% off and 85% right in sign). Trends between faces are barely tested. No measured case had a halogen, a precursor or a large ligand, or was on Mo or a compound.", "In all 26 whole reactions that were checked against tabulated enthalpies (of metal halides, carbonyls and RuO₄), all four methods put the way from the gaseous precursor to the film too far uphill, by a mean 1.6 to 1.9 eV a molecule (47% to 57% of the mean size). Their spread doesn't show this error, and how it's shared among the steps is unknown.", "That check is of clean faces. Among spectators only two values were checked, water's binding among O on Ru and CO's barrier to burning among O on Rh (with 0.44 of a layer, against the measured 0.5), and the mean absolute error was 0.18 eV (20% of the mean size) in rev-vdW-DF2, 0.33 (37%) in r²SCAN+rVV10, 0.18 (21%) in optB88-vdW and 0.27 (30%) in RPBE. These are too few for a pass.", "A lower arrangement may exist. A fragment that is no step's reactant has seldom had such a start.", "Of 161 random states and tops on covered faces, a search twice as long from another seed found one lower by over 0.1 eV for 29 (18%), by 1.12 eV at most, and only a higher one for 25. It found one for 1 of the 2 that had none.", "In 14 random cases with no spin in the narrower cells, VASP's r²SCAN+rVV10 gave the saddles' heights over their two ends within 0.008 eV of this program's on average (1.0% of their mean size), and 0.04 eV at worst."], "search": "The learned potential PET-MAD relaxed 73 starts, and then 48 changes to the lowest. Some were set aside, as it broke up (1 start). Another learned potential relaxed the lowest again. DFT relaxed 4 of the proposed structures.", "reaction": "Ru(solid) + 6 CH4(g) → Ru(chd)* + 8 H2(g)", "its_energy_eV": {"covered": {"rev-vdW-DF2": 5.75, "r²SCAN+rVV10": 6.37, "optB88-vdW": 5.71, "RPBE": 8.32, "range": "2.61 eV, 40% of their mean size (0.66 eV without RPBE)", "signs": "agree"}, "clean": {"rev-vdW-DF2": 5.57, "r²SCAN+rVV10": 6.12, "optB88-vdW": 5.49, "RPBE": 7.22}}, "rise_from_the_clean_face_eV": {"rev-vdW-DF2": 0.18, "r²SCAN+rVV10": 0.24, "optB88-vdW": 0.23, "RPBE": 1.1, "range": "0.92 eV, 210% of their mean size (0.06 eV without RPBE)", "signs": "agree"}, "in_rev-vdW-DF2": {"bonded": "Ru to 3 Ru", "bonded_on_the_clean_face": "Ru to 3 Ru", "bonds_to_the_slab_Å": {"Ru1–Ru(s)": [2.33, 2.57, 2.57]}, "own_bonds_Å": {"Ru1–C2": 2.19, "Ru1–C4": 2.24, "C2–C4": 1.43, "Ru1–C6": 2.25, "C4–C6": 1.41, "C6–C8": 1.51, "C8–C11": 1.55, "Ru1–C14": 2.23, "C2–C14": 1.42, "C11–C14": 1.51}, "bader_charge_e": 0.46, "bader_charges_e": {"Ru1": 0.28, "C2": -0.09, "C4": -0.08, "C6": -0.11, "C8": 0.04, "C11": 0.04, "C14": -0.11}, "work_function_eV": {"the_layer_alone": 6.45, "with_it": 5.74}, "wavenumbers_cm-1": "71 74 91 95 99 138 148 207 286 311 387 513 534 537 747 804 814 826 878 919 935 973 986 995 1061 1119 1133 1148 1214 1256 1305 1329 1390 1399 1417 1443 1463 2911 2920 2953 3031 3080 3094 3109 3113", "to_the_nearest_spectators_Å": ["H15–O(l) 2.15", "H12–O(l) 2.29", "H5–O(l) 2.42"], "structure_Å": "Ru1 0.00 0.00 1.78; C2 -0.60 -0.83 3.72; H3 -1.32 -1.65 3.72; C4 -1.05 0.53 3.68; H5 -2.12 0.75 3.66; C6 -0.10 1.54 3.42; H7 -0.48 2.54 3.22; C8 1.34 1.42 3.87; H9 1.99 1.88 3.11; H10 1.46 2.05 4.77; C11 1.76 -0.04 4.15; H12 2.78 -0.22 3.78; H13 1.81 -0.21 5.24; C14 0.80 -1.04 3.58; H15 1.15 -2.07 3.48; Ru(s) 1.62 -0.71 -0.08; Ru(s) 0.23 1.76 -0.08; Ru(s) -1.20 -0.72 -0.08; O(l) 1.86 -3.96 2.71; O(l) 4.50 0.82 2.69; O(l) -4.02 -0.60 3.03"}, "notes": ["Some of the clean face's values are from a cell of another width."], "run_times": ["a search for a fragment's layers with the learned potential PET-MAD (162 atoms): 6,387 s on 16 vCPUs (Intel Xeon).", "anneals by molecular dynamics, and relaxations with a learned potential, and not DFT (124 atoms): 108 s on one shared H100.", "relaxations with a learned potential, and not DFT, 2 runs (124 to 139 atoms): 2 to 3 s each on one shared H100.", "rev-vdW-DF2 relaxation of a slab in our DFT code, 8 runs (124 to 139 atoms): 232 to 735 s each on 16 vCPUs (AMD EPYC, Intel Xeon).", "rev-vdW-DF2 single point on a slab in our DFT code, with a search for lower electronic states, 3 runs (124 to 139 atoms): 62 to 3,045 s each on 16 vCPUs (AMD EPYC, Intel Xeon).", "a search for a fragment's poses with the learned potential PET-MAD (115 atoms): 663 s on 16 vCPUs (AMD EPYC).", "a search for a fragment's poses among spectators with the learned potential PET-MAD (139 atoms): 837 s on 16 vCPUs (AMD EPYC).", "r²SCAN+rVV10 single point on a slab in our DFT code, with a search for lower electronic states, 2 runs (124 to 139 atoms): 342 to 484 s each on 16 vCPUs (AMD EPYC).", "optB88-vdW single point on a slab in our DFT code, with a search for lower electronic states, 2 runs (124 to 139 atoms): 107 to 181 s each on 16 vCPUs (AMD EPYC).", "RPBE single point on a slab in our DFT code, with a search for lower electronic states, 2 runs (124 to 139 atoms): 328 to 381 s each on 16 vCPUs (Intel Xeon).", "rev-vdW-DF2 force constants of an adsorbate by finite differences in our DFT code, 3 runs (139 atoms): 1,034 to 2,081 s each on 16 vCPUs (AMD EPYC, Intel Xeon)."]}